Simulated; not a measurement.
{"formula": "Sr2IrAl3", "space_group": "P6_3/mmc", "property": "electric field gradients and quadrupole couplings", "method": {"name": "r²SCAN", "program": "dft", "known_error": "These runs use's own PAW data, which differ from the ground state's."}, "notes": ["The gradients are for atoms at rest. Vzz is the tensor's principal value of largest size. A coupling is the size of eQVzz/h, for the isotope's tabulated quadrupole moment Q (Stone, IAEA, INDC(NDS)-0833, 2021).", "Spin–orbit coupling is left out, which can move the gradients at and beside Ir. In our tests it moved some heavy elements' by next to nothing, and Bi's in Bi₂Se₃ by over half."], "caution": "Some of these results are doubtful; see the notes after them.", "structure": {"cell": {"a": 5.867, "c": 8.795}, "sites": [["Sr", "4f", "1/3", "2/3", 0.0509], ["Ir", "2a", 0, 0, 0], ["Al", "6h", 0.849, 0.698, 0.25]], "relaxed_in": "r²SCAN", "starting_structure": "a calculated one from the Alexandria database"}, "values": {"sites": {"Sr": {"Vzz_1e21_V_per_m2": 6.23, "asymmetry": 0.0, "isotope": "87Sr", "quadrupole_coupling_size_MHz": 46.0, "highest_NQR_line_MHz": 7.66}, "Ir": {"Vzz_1e21_V_per_m2": -12.9, "asymmetry": 0.0, "Vzz_axis": "along c", "isotope": "191Ir", "quadrupole_coupling_size_MHz": 255, "highest_NQR_line_MHz": 127}, "Al": {"Vzz_1e21_V_per_m2": -2.81, "asymmetry": 0.37, "isotope": "27Al", "quadrupole_coupling_size_MHz": 9.97, "highest_NQR_line_MHz": 2.91}}}, "ground_state": {"method": "r²SCAN", "program": "dft", "energy_above_hull_meV_per_atom": null, "magnetic_order": "none"}, "notes_on_the_results": {"notes": ["By Löwdin's projections in the DFT code, Ir's d orbitals hold 8.10 electrons, and dxy + dx²−y² − (dxz + dyz)/2 − dz² is +0.15, with z along the axis of Vzz. These counts move charge from anions to cations, so they compare only between sites with like neighbours, and to about 0.03 electron. A positive imbalance makes Vzz more positive, but uneven p orbitals, which aren't counted, often outweigh it.", "The gradient at Ir is less sure than the known error says.", "At Sr and Al, a coarser mesh of k-points may change the gradient by up to a quarter, or by 0.04 × 10²¹ V/m² where it is small.", "The remaining notes are on the crystal's structure and ground state.", "We don't give the energy above the hull, which is in doubt."]}, "run_times": {"this_property": ["r²SCAN single point with electric field gradients (12 atoms, 968 k-points): 38 s on 4 vCPUs (Intel Xeon).", "r²SCAN single point with electric field gradients on a coarser k-mesh as a check (12 atoms, 486 k-points): 21 s on 4 vCPUs (Intel Xeon).", "r²SCAN single point (12 atoms, 486 k-points): 15 s on 4 vCPUs (Intel Xeon).", "Together these used 4.9 vCPU-minutes."]}}